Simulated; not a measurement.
{"formula": "Ba4FeTa10O30", "space_group": "Imm2", "property": "electric field gradients and quadrupole couplings", "method": {"name": "r²SCAN+U (U = 2.5 eV on Fe)", "program": "dft", "known_error": "In our tests on 74 crystals, none a known magnet or with a U, 83 quadrupole couplings lay typically 10% from the measured ones, but small ones can be far off, and in four salts with nearly degenerate d orbitals Fe's Mössbauer splittings were mostly 1.6 to 3 times too large."}, "notes": ["The gradients are for atoms at rest. Vzz is the tensor's principal value of largest size. A coupling is the size of eQVzz/h, for the isotope's tabulated quadrupole moment Q (Stone, IAEA, INDC(NDS)-0833, 2021). A site's number counts its element's sites in the structure's order.", "Spin–orbit coupling is left out, which can move the gradients at and beside Ta. In our tests it moved some heavy elements' by next to nothing, and Bi's in Bi₂Se₃ by over half.", "The gradients are those of the magnetic state, whose order, uneven filling of the orbitals or slight distortion can give a site a gradient or an asymmetry that the structure's symmetry forbids. Where it makes a site's atoms differ, the largest is given. An NQR line leaves out the hyperfine field of that order, which would split it.", "The remaining notes are on the crystal's structure and ground state.", "In our tests on oxides, the gap in r²SCAN with a U missed measured ones by 0.5 eV on average, and was about as often too wide as too narrow.", "r²SCAN+U can choose the wrong magnetic order, or give one to a crystal that really has none."], "caution": "Some of these results are doubtful; see the notes after them.", "structure": {"cell": {"a": 7.808, "b": 10.221, "c": 15.185}, "sites": [["Ba", "2a", 0, 0, 0], ["Ba", "2a", 0, 0, 0.4097], ["Ba", "2b", 0, 0.5, 0.4907], ["Ba", "2b", 0, 0.5, 0.8961], ["Fe", "2a", 0, 0, 0.6798], ["Ta", "4c", 0.2507, 0, 0.2007], ["Ta", "8e", 0.2485, 0.314, 0.0724], ["Ta", "8e", 0.2499, 0.3158, 0.3247], ["O", "2a", 0, 0, 0.1833], ["O", "2b", 0, 0.5, 0.7191], ["O", "4c", 0.236, 0, 0.8721], ["O", "4c", 0.2834, 0, 0.5341], ["O", "4d", 0, 0.1416, 0.5708], ["O", "4d", 0, 0.1967, 0.8464], ["O", "4d", 0, 0.2966, 0.0784], ["O", "4d", 0, 0.3344, 0.3303], ["O", "8e", 0.2155, 0.1359, 0.7035], ["O", "8e", 0.2332, 0.2471, 0.454], ["O", "8e", 0.2226, 0.3693, 0.6076], ["O", "8e", 0.2307, 0.1299, 0.2967]], "relaxed_in": "r²SCAN+U (U = 2.5 eV on Fe)", "starting_structure": "a calculated one from the Materials Project"}, "values": {"sites": {"Ba1": {"Vzz_1e21_V_per_m2": -14.7, "asymmetry": 0.48, "isotope": "137Ba", "quadrupole_coupling_size_MHz": 84.1, "highest_NQR_line_MHz": 43.6}, "Ba2": {"Vzz_1e21_V_per_m2": -9.17, "asymmetry": 0.02, "isotope": "137Ba", "quadrupole_coupling_size_MHz": 52.3, "highest_NQR_line_MHz": 26.2}, "Ba3": {"Vzz_1e21_V_per_m2": -8.95, "asymmetry": 0.75, "isotope": "137Ba", "quadrupole_coupling_size_MHz": 51.1, "highest_NQR_line_MHz": 27.8}, "Ba4": {"Vzz_1e21_V_per_m2": -15.8, "asymmetry": 0.56, "isotope": "137Ba", "quadrupole_coupling_size_MHz": 90.3, "highest_NQR_line_MHz": 47.5}, "Fe": {"Vzz_1e21_V_per_m2": 17.7, "asymmetry": 0.34}, "Ta1": {"Vzz_1e21_V_per_m2": 7.5, "asymmetry": 0.7, "isotope": "181Ta", "quadrupole_coupling_size_MHz": 575, "highest_NQR_line_MHz": 117}, "Ta2": {"Vzz_1e21_V_per_m2": -6.51, "asymmetry": 1.0, "isotope": "181Ta", "quadrupole_coupling_size_MHz": 499, "highest_NQR_line_MHz": 95.5}, "Ta3": {"Vzz_1e21_V_per_m2": 9.51, "asymmetry": 0.85, "isotope": "181Ta", "quadrupole_coupling_size_MHz": 729, "highest_NQR_line_MHz": 144}, "O1": {"Vzz_1e21_V_per_m2": -1.49, "asymmetry": 0.9, "Vzz_axis": "along b", "isotope": "17O", "quadrupole_coupling_size_MHz": 0.92, "highest_NQR_line_MHz": 0.247}, "O2": {"Vzz_1e21_V_per_m2": 1.84, "asymmetry": 0.73, "Vzz_axis": "along a (towards a neighbouring Ta)", "isotope": "17O", "quadrupole_coupling_size_MHz": 1.14, "highest_NQR_line_MHz": 0.316}, "O3": {"Vzz_1e21_V_per_m2": -3.07, "asymmetry": 0.67, "Vzz_axis": "at 84° to its shortest bond (to Ta)", "isotope": "17O", "quadrupole_coupling_size_MHz": 1.9, "highest_NQR_line_MHz": 0.531}, "O4": {"Vzz_1e21_V_per_m2": -2.75, "asymmetry": 0.4, "Vzz_axis": "along a", "isotope": "17O", "quadrupole_coupling_size_MHz": 1.7, "highest_NQR_line_MHz": 0.496}, "O5": {"Vzz_1e21_V_per_m2": -2.22, "asymmetry": 0.75, "Vzz_axis": "at 83° to its shortest bond (to Ta)", "isotope": "17O", "quadrupole_coupling_size_MHz": 1.38, "highest_NQR_line_MHz": 0.379}, "O6": {"Vzz_1e21_V_per_m2": -2.26, "asymmetry": 0.99, "isotope": "17O", "quadrupole_coupling_size_MHz": 1.4, "highest_NQR_line_MHz": 0.371}, "O7": {"Vzz_1e21_V_per_m2": -1.52, "asymmetry": 0.78, "Vzz_axis": "at 84° to its shortest bond (to Ta)", "isotope": "17O", "quadrupole_coupling_size_MHz": 0.941, "highest_NQR_line_MHz": 0.258}, "O8": {"Vzz_1e21_V_per_m2": 2.04, "asymmetry": 0.55, "Vzz_axis": "along a (towards a neighbouring Ta)", "isotope": "17O", "quadrupole_coupling_size_MHz": 1.27, "highest_NQR_line_MHz": 0.361}, "O9": {"Vzz_1e21_V_per_m2": -2.7, "asymmetry": 0.16, "Vzz_axis": "at 87° to its shortest bond (to Ta)", "isotope": "17O", "quadrupole_coupling_size_MHz": 1.67, "highest_NQR_line_MHz": 0.498}, "O10": {"Vzz_1e21_V_per_m2": 2.16, "asymmetry": 0.57, "Vzz_axis": "towards a neighbouring Ta", "isotope": "17O", "quadrupole_coupling_size_MHz": 1.34, "highest_NQR_line_MHz": 0.379}, "O11": {"Vzz_1e21_V_per_m2": 1.28, "asymmetry": 0.33, "Vzz_axis": "towards a neighbouring Ta", "isotope": "17O", "quadrupole_coupling_size_MHz": 0.795, "highest_NQR_line_MHz": 0.234}, "O12": {"Vzz_1e21_V_per_m2": 1.46, "asymmetry": 0.35, "Vzz_axis": "at 15° to its shortest bond (to Ta)", "isotope": "17O", "quadrupole_coupling_size_MHz": 0.901, "highest_NQR_line_MHz": 0.264}}}, "ground_state": {"method": "r²SCAN+U", "program": "dft", "energy_above_hull_meV_per_atom": 12, "magnetic_order": "ferromagnetic", "kind_of_order_is_decided_in_this_method": false}, "notes_on_the_results": {"notes": ["By Löwdin's projections, O3's p orbital along the axis of Vzz holds 1.70 electrons, and the two across it 1.65 each on average; O4's p orbital along the axis of Vzz holds 1.70 electrons, and the two across it 1.65 each on average; O9's p orbital along the axis of Vzz holds 1.70 electrons, and the two across it 1.65 each on average. These counts move charge from anions to cations, so they compare only between sites with like neighbours, and to about 0.03 electron. In our tests an imbalance of under 0.2 electron followed the gradient poorly.", "Where the asymmetry is near 1, Vzz's sign and axis say little.", "The remaining notes are on the crystal's structure and ground state.", "The magnetic order is undecided, since the lowest states are too close to rank with confidence. The spins lie 7.8 Å or more apart and hardly couple, so they would be paramagnetic at all but the lowest temperatures.", "The electrons with a U may settle in several states, and this is the lowest that a search found in this cell."]}, "run_times": {"this_property": ["r²SCAN+U single point with electric field gradients (45 atoms, 96 k-points, spin-polarised): 1.9 min on 16 vCPUs (AMD EPYC).", "r²SCAN+U single point (45 atoms, 96 k-points, spin-polarised): 3.6 min on 16 vCPUs (AMD EPYC).", "Together these used 88 vCPU-minutes."]}}